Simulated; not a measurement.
{"property": "XPS core-level shifts at a defect", "host": "monoclinic HfO₂", "formula": "HfO2", "space_group": "P2_1/c", "defect": "C on a site of O next to Zr on a site of Hf", "symbol": "C_O–Zr_Hf(-2)", "charge": -2, "series": ["Core-level shifts of C in monoclinic HfO₂", "Core-level shifts of Zr in monoclinic HfO₂", "Core-level shifts of the host's atoms around a guest on a site of O next to Zr on a site of Hf in monoclinic HfO₂"], "method": "Every value is calculated by DFT, and not measured, in the plane-wave PAW program VASP 6.6.1. The cell has 144 sites, on a lattice from r²SCAN in our DFT code, with one mean-value k-point, a cutoff of 410 eV and the PAW files C, Hf_sv_GW, O and Zr_sv. The start is the lowest state of this charge in an earlier search of many sites, shapes and spins, in r²SCAN and HSE06. Its relaxation is in the meta-GGA r²SCAN, as a closed shell. That state's bonds, charges and core levels are used to choose at most three atoms, within 5.5 Å of the defect. On that structure, r²SCAN, the screened hybrid HSE06 and the GGA PBEsol give each one's binding energy as the difference of two total energies (ΔSCF), without and with a whole core hole. Its electron leaves the cell, the valence electrons relax, and the atoms and the other core electrons are held. The hole has no spin, and there is no spin–orbit coupling. Such an energy holds a constant of the PAW file, so only its shift is given, from a reference in the same supercell. Our own code aligns each cell with the perfect one by its far atoms' core levels, and takes out the potential of a charged defect's images, as Kumagai and Oba's point charges (Phys. Rev. B 89, 195205) in the crystal's calculated static permittivity. Bader charges are from critic2, with the smooth valence density summed in the whole density's basins, so they can differ from all-electron ones. The warm-ups start from neutral atoms' density, which in a charged cell draws a harmless warning from VASP's mixer (BRMIX).", "definitions": "A positive shift is to a higher binding energy. It's that between two peaks of one sample, with one Fermi level, in the limit of few defects. A defect that moves the Fermi level also moves all the peaks together, which isn't counted. A charged defect's own potential is counted, with no screening by free carriers or by a nearby defect of the other sign. The initial-state part is from the Kohn–Sham core level in the ground state, and the screening part is the rest, which is negative where the electrons screen the hole better than at the reference. The final state is the one that an SCF with a closed shell reached, and there are no satellites, widths or intensities. Few atoms lie beside a dilute defect, so a shift doesn't show that its peak could be seen. A small v is a vacancy.", "lab_check": "This method missed its lab check, whose mark was a mean miss of 25%. On 36 shifts of a host's atom with one or two known bonds changed, r²SCAN's mean miss was 0.63 eV, or 56% of the measured shifts' mean size (59% in HSE06 and 52% in PBEsol). Of the 34 that were measured at 0.3 eV or more, it gave 33 the right sign and 1 almost no shift, but it gave the smaller shift of Si–H in silicon the wrong sign. All are lines of O, C, Si, Ge or As, so no metal's line was checked, and none was measured at a lone defect in a bulk crystal. They are of the same bond at a surface, at an interface or in a film, where its strain, screening and charge differ. Our shift was too large in 13 of the 14 where our defect was charged (mostly O–H), and too small in 15 of the 22 where it was neutral. On 6 shifts between two forms of a guest, mostly in heavily doped or implanted samples, r²SCAN's mean miss was 2.55 eV (89%), with every sign right. Most of that miss is from two shifts in SiO₂ between forms of opposite charge, which it made about 2.5 times too large.", "known_error": "In our tests in r²SCAN, a cell about twice as large moved 35 shifts at 16 charged defects by a mean 0.02 eV (1.5% of their mean size) and at most 0.08, and 12 shifts at 6 neutral ones by a mean 0.04 eV (6%) and at most 0.15, at a deep defect in silicon. A cutoff of 600 eV with harder PAW files for the light elements moved 20 shifts by a mean 0.01 eV (0.7%). Like atoms' core levels in the perfect cells differ by up to 0.04 eV, and mostly by under 0.01, so a shift of under 0.1 eV means little. Searching 61 defects again, with three times the random moves, found a lower state at 7 of their 183 stable charges (4%).", "notes": ["In our tests on a few gas molecules, this PAW file for Hf, with its frozen core, made Hf 4f shifts from the HfO₂ molecule's line about 0.3 eV (19%) larger than all-electron ΔSCF's in PySCF."], "lines": [{"line": "C 1s", "atom": "C1", "which": "the defect's own C", "neighbours_in_r²SCAN": "1 Zr at 2.10 Å, 3 Hf at 2.10 to 2.16 Å and 3 O at 2.64 to 2.73 Å", "Bader_charge_in_r²SCAN_e": -1.82, "against": "the line of C_i(+4) in the same crystal", "note": "With the hole the far atoms feel only part of the charge that they do of a hole in the perfect crystal (71% in r²SCAN). So some charge may have fallen towards that hole, or another final state may lie close by, and this shift is less sure.", "shift_eV": {"r²SCAN": -12.34, "HSE06": -12.48, "PBEsol": -11.59}, "agreement_between_methods": "The three methods agree on the sign. They span 0.89 eV, or 7% of their mean size.", "parts_in_r²SCAN_eV": {"initial_state": -10.8, "screening": -1.54}, "alignment_and_images_included_in_r²SCAN_eV": -1.12, "reference_sites_in_r²SCAN": [{"neighbours": "4 O at 1.39 to 1.43 Å and 4 Hf at 2.61 to 2.81 Å", "Bader_charge_e": 2.1}]}, {"line": "Zr 3d", "atom": "Zr2", "which": "the defect's own Zr", "neighbours_in_r²SCAN": "6 O at 2.09 to 2.29 Å and 1 C at 2.10 Å", "Bader_charge_in_r²SCAN_e": 2.48, "against": "the line of Zr_Hf(0) in the same crystal", "shift_eV": {"r²SCAN": -1.71, "HSE06": -1.81, "PBEsol": -1.59}, "agreement_between_methods": "The three methods agree on the sign. They span 0.22 eV, or 13% of their mean size.", "parts_in_r²SCAN_eV": {"initial_state": -1.33, "screening": -0.38}, "alignment_and_images_included_in_r²SCAN_eV": -0.36, "reference_sites_in_r²SCAN": [{"neighbours": "7 O at 2.05 to 2.26 Å", "Bader_charge_e": 2.66}]}, {"line": "Hf 4f", "atom": "Hf4", "which": "the Hf whose bonds the defect changes most, or one of several such, which is on or near a site of its own, 2.1 Å from the nearest part of the defect", "neighbours_in_r²SCAN": "6 O at 2.08 to 2.31 Å and 1 C at 2.10 Å", "Bader_charge_in_r²SCAN_e": 2.5, "against": "the line of Hf in the perfect crystal", "shift_eV": {"r²SCAN": -1.43, "HSE06": -1.48, "PBEsol": -1.33}, "agreement_between_methods": "The three methods agree on the sign. They span 0.15 eV, or 11% of their mean size.", "parts_in_r²SCAN_eV": {"initial_state": -1.09, "screening": -0.34}, "alignment_and_images_included_in_r²SCAN_eV": -0.33, "reference_sites_in_r²SCAN": [{"neighbours": "7 O at 2.04 to 2.25 Å", "Bader_charge_e": 2.65}]}], "structure_in_r²SCAN": {"shape": "One C lies on a 4-fold site of O, with 1 Zr at 2.10 Å, 3 Hf at 2.10 to 2.16 Å and 3 O at 2.64 to 2.73 Å. One Zr lies on a 7-fold site of Hf, with 6 O at 2.09 to 2.29 Å and 1 C at 2.10 Å. Those two atoms are 2.10 Å apart. The site of O that holds C is of kind 1 of 2, which has 4 Hf at 2.14 to 2.25 Å in the perfect crystal.", "largest_force_eV_per_Å": 0.02, "triplet_above_the_closed_shell_at_this_structure_and_k_point_eV": 3.27, "nearest_and_most_shifted_atoms": {"columns": "atom, x, y and z (Å from the defect's middle), Bader charge (e), and initial-state shift (eV; C 1s, Hf 4f, O 1s and Zr 3d) from its own site in the perfect crystal, or for one of the defect's own atoms from its reference", "rows": ["C1 0.762 0.537 -0.487 -1.82 -10.80", "Zr2 -0.762 -0.537 0.487 +2.48 -1.33", "O3 -2.032 0.918 1.287 -1.30 -0.51", "Hf4 1.370 1.969 0.926 +2.50 -1.09", "Hf5 1.779 -0.952 -1.619 +2.52 -0.98", "Hf6 -0.337 1.539 -2.050 +2.51 -1.04", "O7 -2.563 -1.718 0.200 -1.30 -0.56", "O8 -1.691 0.134 -1.382 -1.29 -0.67", "O9 -0.136 -2.079 1.958 -1.36 -0.46", "O10 0.311 0.473 2.240 -1.35 -0.48", "O11 0.268 -2.227 -0.666 -1.35 -0.52", "O12 0.224 3.155 -0.698 -1.35 -0.57", "O13 1.216 0.443 -3.173 -1.35 -0.49", "O14 3.149 0.916 1.252 -1.30 -0.43", "O15 3.605 0.023 -1.403 -1.29 -0.38", "O16 2.634 -1.740 0.227 -1.29 -0.48", "Hf17 -3.284 -1.033 -1.640 +2.63 -0.54", "O18 3.004 -2.565 -2.380 -1.30 -0.60"]}, "references": {"C_i(+4)": "One C lies between the sites, with 4 O at 1.39 to 1.43 Å and 4 Hf at 2.61 to 2.81 Å. Of the host's other atoms, these have drawn apart: Hf–O from 2.14 to 2.90 Å, O–Hf from 2.16 to 2.97 Å and Hf–O from 2.14 to 2.81 Å.", "Zr_Hf(0)": "One Zr lies on a 7-fold site of Hf, with 7 O at 2.05 to 2.26 Å."}, "primitive_cell_Å": ["5.1136 0.0000 -0.0068", "0.0000 5.1816 0.0000", "-0.8647 0.0000 5.2237"], "supercell_matrix": [[-1, 2, -1], [1, 2, 1], [2, -1, -1]], "nearest_image_Å": 12.4}, "run_times": ["r²SCAN relaxation in VASP, with core levels and a triplet's single point, 3 runs (144 to 145 atoms): 491 to 799 s each on 16 vCPUs (AMD EPYC, Intel Xeon).", "r²SCAN relaxation of the perfect cell in VASP, with core levels and Bader charges (144 atoms): 341 s on 16 vCPUs (AMD EPYC).", "r²SCAN single point in VASP, and its Bader charges in critic2, 4 runs (144 to 145 atoms): 203 to 288 s each on 16 vCPUs (AMD EPYC, Intel Xeon).", "r²SCAN single points without a core hole and with each, in VASP, from a semilocal warm-up, 5 runs (144 to 145 atoms): 415 to 1,014 s each on 16 vCPUs (AMD EPYC, Intel Xeon).", "HSE06 single point without a core hole, in VASP, from a semilocal warm-up, 4 runs (144 to 145 atoms): 1,096 to 2,156 s each on 16 vCPUs (AMD EPYC, Intel Xeon).", "HSE06 single point with a core hole, in VASP, from a semilocal warm-up, 8 runs (144 to 145 atoms): 1,203 to 1,829 s each on 16 vCPUs (AMD EPYC, Intel Xeon).", "PBEsol single points without a core hole and with each, in VASP, from a semilocal warm-up, 5 runs (144 to 145 atoms): 272 to 549 s each on 16 vCPUs (AMD EPYC, Intel Xeon).", "PBEsol single point without a core hole, in VASP, from a semilocal warm-up (144 atoms): 222 s on 16 vCPUs (AMD EPYC)."]}